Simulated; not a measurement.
{"formula": "TiNbZn", "space_group": "P4/nmm", "property": "orbital make-up of the electronic states", "method": {"name": "r²SCAN, with Löwdin's projections of the states", "program": "our DFT code", "known_error": "In our tests on 61 crystals, our DFT code and VASP agreed within 0.05 eV on a centre and 1 point on a share nine times in ten, but another choice of orbitals often changes a share by 10 to 60% of itself, and typically moves a centre by 0.1 eV, or by 0.3 for an early metal's d and 0.7 for a metal's p."}, "notes": ["Our DFT code projects the states on free atoms' orbitals, made orthogonal by Löwdin's method, and our own script averages over energy, so counts and shares are approximate.", "A shell's centre is the mean energy of the middle 80% of its filled states, over all its element's atoms, and its marks are the means around their 10% and 90% points. Its count includes its share of the bonds, so a formally empty shell has one too.", "In our tests against measurement (in arXiv:1505.05245 and arXiv:2007.11150), r²SCAN put the d states of Zn and Cd 1.6 to 3.2 eV too high.", "Energies are from the Fermi level, and states are counted down to −17 eV. A shell may have gaps between its marks, so its centre is a mean and needn't be a level. Weight in a distant band can pull a mark far out, and the centre too.", "Densities of states are of both spins, and are converged to about 5%, except beside narrow peaks and in dips. Those at the Fermi level are averaged over about 0.1 eV, so beside a steep edge they take in its tail.", "The rest of the states lies in shells that aren't named, such as most elements' outer s, or in no orbital, as between the atoms. Most metals' empty p shells aren't projected on, so their neighbours' counts and shares take in part of that weight."], "values": {"filled_shells": {"Ti 3d": {"electrons_per_atom": 3.0, "centre_eV": -1.47, "lower_mark_eV": -3.6, "upper_mark_eV": -0.3}, "Nb 4d": {"electrons_per_atom": 4.4, "centre_eV": -1.69, "lower_mark_eV": -3.2, "upper_mark_eV": -0.4}, "Zn 3d": {"electrons_per_atom": 9.9, "centre_eV": -7.74, "lower_mark_eV": -8.1, "upper_mark_eV": -7.4}}, "states_at_the_fermi_level_per_eV_per_atom": 0.7, "mean_states_per_eV_per_atom_in_ranges_from_the_fermi_level": {"−1.5 to 0 eV": 1.02, "−0.3 to 0 eV": 0.87, "0 to 0.3 eV": 0.64, "0 to 1.5 eV": 0.98}, "shares_at_the_fermi_level_percent": {"Ti 3d": 46, "Nb 4d": 33, "the rest": 21}, "states_at_the_fermi_level_per_eV_per_atom_of_its_element": {"Ti 3d": 0.97, "Nb 4d": 0.69, "Zn 3d": 0.009}}, "structure": {"origin_choice": 2, "cell": {"a": 3.273, "c": 9.224}, "sites": [["Ti", "2c", 0.25, 0.25, 0.2447], ["Nb", "2c", 0.25, 0.25, 0.5877], ["Zn", "2c", 0.25, 0.25, 0.9242]], "relaxed_in": "r²SCAN", "starting_structure": "a calculated one from the Alexandria database"}, "ground_state": {"method": "r²SCAN", "program": "our DFT code", "energy_above_hull_meV_per_atom": 98, "magnetic_order": "none"}, "notes_on_the_results": {"notes": ["Within 1.5 eV of the Fermi level the density of states, per eV and atom and averaged over about 0.1 eV, is highest (2.07) at +0.65 eV. It stays above half of that from +0.48 to +1.08 eV. Within 1.5 eV of the Fermi level it is lowest (0.33) at +1.45 eV."]}, "run_times": {"this_property": ["Our DFT code, r²SCAN single point with density of states (6 atoms, 484 k-points, 2,800-point k-mesh for the density of states): 40 s on 4 vCPUs (Intel Xeon)."]}}